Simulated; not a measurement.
{"subject": "3C-SiC with Al on 1.56% of the C sites (7.6×10²⁰ cm⁻³)", "series": ["Dopants on 1.56% of the C sites of 3C-SiC (7.6×10²⁰ cm⁻³)", "Al on C in 3C-SiC"], "host": {"name": "3C-SiC", "space_group": "F-43m", "conventional_vectors_ang": {"a": [4.357, 0.0, 0.0], "b": [0.0, 0.0, 4.357], "c": [0.0, -4.357, 0.0]}, "about": "Its lattice was relaxed beforehand in our DFT code, with r²SCAN.", "conduction_edge_at": "X", "valence_edge_at": "Γ"}, "cell": {"about": "One neutral dopant in a periodic cell with the undoped lattice, so the dopants form an ordered array, all of them substitutional, with no pairs, clusters or compensating defects. It doesn't show whether so much can be dissolved, or how much of it would be active in a real sample. In particular, one neutral dopant can't form a negative DX centre by taking another's electron.", "formula": "Si64C63Al", "nearest_dopants_apart_ang": 12.3, "vectors_ang": [[0.0, 8.713, 8.713], [8.713, 0.0, 8.713], [8.713, 8.713, 0.0]]}, "structure": {"method": "r²SCAN in VASP 6.6.1 (our patched build), on a k-mesh of 3×3×3, through Γ, with our own optimiser. PBEsol first relaxed 6 starts with no symmetry in a cell of 64 atoms: the dopant on its site, with its neighbours moved out or in, with a bond broken in either of two ways, and shaken. r²SCAN then relaxed the lowest few there, each with the symmetry that it nearly had, and the best once more with no symmetry and a bond stretched. The lowest, and up to three others that might be lower at this concentration, were then relaxed in this cell. A form with less symmetry is taken only if it's lower by about 0.03 eV. In r²SCAN, a dopant whose valence differs from the replaced atom's began with a moment, and unless one is given lost it, or was lower without it. A hybrid's own relaxation, which wasn't run, might trap a carrier that this leaves free.", "site": "C site, beside 4 Si", "point_group": "-43m", "keeps_the_site's_symmetry": true, "dopant's_move_ang": 0.0, "bonds_ang": ["Si 2.198", "Si 2.198", "Si 2.198", "Si 2.198"], "moment_bohr_magnetons": 1.0, "the_replaced_atom's_bonds_ang": ["Si 1.887", "Si 1.887", "Si 1.887", "Si 1.887"], "atoms_near_the_dopant_ang": ["Al 0.000 0.000 0.000", "Si -1.269 1.269 1.269", "Si -1.269 -1.269 -1.269", "Si 1.269 1.269 -1.269", "Si 1.269 -1.269 1.269", "C 2.238 -0.008 -2.238", "C 2.238 -2.238 -0.008", "C 2.238 2.238 0.008", "C -2.238 -2.238 0.008", "C 2.238 0.008 2.238", "C -0.008 -2.238 2.238", "C -2.238 0.008 -2.238", "C -0.008 2.238 -2.238", "C 0.008 2.238 2.238", "C -2.238 -0.008 2.238", "C -2.238 2.238 -0.008", "C 0.008 -2.238 -2.238", "Si 1.092 3.276 1.092", "Si -3.276 -1.092 1.092", "Si 1.092 1.092 3.276", "Si -1.092 -1.092 3.276", "Si -3.276 1.092 -1.092", "Si -1.092 3.276 -1.092", "Si 1.092 -1.092 -3.276", "Si 1.092 -3.276 -1.092", "Si 3.276 -1.092 -1.092", "Si 3.276 1.092 1.092", "Si -1.092 -3.276 1.092", "Si -1.092 1.092 -3.276"]}, "lattice_strain": {"method": "r²SCAN in VASP 6.6.1 (our patched build): the doped cell's stress, less the undoped cell's and corrected for the plane waves' cutoff and the forces left on its atoms, over the host's stiffness. This is the strain that would free the cell, to first order, averaged over the dopant's orientations. It includes the free carriers' own effect. The bands below are at the undoped lattice, and the gap's further change is the undoped host's under this strain, in r²SCAN.", "known_error": "Against measured lattices, for 17 dopants in Si, Ge, diamond, GaAs, GaSb and two oxides, the median error in the strain over the dopants' density was 0.25 Å³, or 9%, with every sign right, which passed our check. In those oxides, Nb's in SrTiO₃ was 1% too large, and Sn's in In₂O₃ 37% too small. It has no layered host.", "mean_linear_strain_percent": 0.47, "linear_strain_over_the_dopants'_density_ang3": 6.22, "gap's_further_change_eV": 0.009}, "bands": {"method": "Each method is a self-consistent run in VASP 6.6.1 (our patched build) on the structure above, with a Gaussian smearing of 0.08 eV and no spin–orbit coupling. Our own script unfolds its orbitals by projecting them on the host's Bloch states. A doped cell's band edge is where most of the weight of the host's edge state has gone, so the dopant's own states may lie in the gap beyond it. Where the dopant splits degenerate states, an edge or valley is the mean of those that fold onto one k-point of the cell. Changes are from the same cell with no dopant, and an edge's own shift is against the mean potential at the cores of the host's atoms beyond the dopant's neighbours. A share on an atom is that of the weight within all the atoms' spheres. Carriers count as free where over half of their orbital (or 35%, if that gives a whole number of them) lies on the host's few states nearest the edge, or nearly all on its nearest dozen, and the edge itself holds some. Two filled orbitals that share one such state evenly count as one. The plane waves reach 430 eV, with the PAW files Al_GW, C_GW and Si_GW. The array folds host states near the valence edge onto each other, and the dopant's self-consistent potential mixes them. The scattering potential is the root-mean-square matrix element between those that first become nearly level, about 0.14 eV from the edge and 0.62 Å⁻¹ apart, times the cell's volume. Where a second band is nearly level at the same wavevector, the mean includes the element with it too, which may be zero by symmetry. In the Born approximation the rate of scattering between them goes as its square. It isn't a mobility, and says nothing of scattering between other states. It's left out where the dopant mixes them strongly with further levels. Levels are from the doped cell's valence edge, and their ranges are over the k-points that were run. The dopant's own are the states with over a quarter of their weight on it, within the energies that were looked at.", "known_error": "Which of a dopant's carriers are bound, and its own levels, weren't checked against measurements, and one dopant in a cell can't be a mixture of charge states. Mo on 6.25% of In₂O₃'s In sites has no free electrons here in HSE06, though measured Mo-doped films have 2 to 5×10²⁰ cm⁻³. In our tests on F in ZnO and Al in Si, a cutoff of 620 eV with finer grids moved the meta-GGAs' change of gap, Fermi level and mass by at most 1%. For Al in 54 atoms of Si, a finer k-mesh moved HSE06's by 3%, 1% and under 1%. The array's shape matters. For 147 dopants in two shapes of cell, scaled to one concentration, r²SCAN's change of gap differed by a median of 0.012 eV (28% of it), and for one in ten by over 0.04 eV, or more than its own size.", "r²SCAN, a meta-GGA": {"k_mesh": "6×6×6, through Γ", "spin": "It was started with a moment, and the array's moments are all parallel. An edge's level is the two spins' mean.", "outcome": "It gives no free carriers to the host's bands. The Fermi level lies in a partly filled band of the dopant's own making.", "moment_bohr_magnetons": {"cell": 1.0, "in_the_dopant's_sphere": 0.14, "in_its_neighbours'": 0.19}, "undoped_gap_eV": 1.72, "gap_change_eV": 0.125, "conduction_edge": {"shift_eV": 0.012, "weight_kept_percent": 98, "on_the_dopant_percent": 1.4, "split_in_the_minority_spin_between": [{"shift_eV": -0.043, "weight_percent": 31}, {"shift_eV": 0.047, "weight_percent": 66}], "minority_spin_over_majority_eV": 0.012}, "valence_edge": {"shift_eV": -0.113, "weight_kept_percent": 85, "on_the_dopant_percent": 0.5, "split_in_the_majority_spin_between": [{"shift_eV": -0.118, "weight_percent": 85}, {"shift_eV": 1.167, "weight_percent": 12}], "minority_spin_over_majority_eV": 0.01}, "valence_band_at_the_level_that_one_hole_for_each_dopant_would_reach": {"slope_over_the_undoped_band's": 0.86, "at_each_pair_of_k_points": [0.86, 0.86, 0.87, 0.86], "with_only_the_seven_nearest_put_down_to_the_array": 0.87, "with_the_array's_own_slowing": 0.76, "weight_kept_percent": 80, "on_the_dopant_percent": 0.5, "on_the_replaced_atom_when_undoped_percent": 1.1}, "scattering_potential_for_holes_eV_ang3": 24.0, "impurity_bands_in_the_gap": [{"spin": "majority", "mean_eV": 0.83, "range_eV": [0.67, 1.28], "filled_percent": 100, "on_the_dopant_percent": 20, "on_its_neighbours_percent": 31, "can_hold_electrons": 1}, {"spin": "minority", "mean_eV": 1.13, "range_eV": [0.98, 1.58], "filled_percent": 96, "on_the_dopant_percent": 20, "on_its_neighbours_percent": 33, "can_hold_electrons": 1}, {"spin": "majority", "mean_eV": 1.14, "range_eV": [1.02, 1.28], "filled_percent": 100, "on_the_dopant_percent": 19, "on_its_neighbours_percent": 28, "can_hold_electrons": 2}, {"spin": "minority", "mean_eV": 1.44, "range_eV": [1.31, 1.59], "filled_percent": 52, "on_the_dopant_percent": 20, "on_its_neighbours_percent": 30, "can_hold_electrons": 2}], "energies_looked_at_eV": [-1.2, 5.3]}, "TASK, a meta-GGA made for band gaps": {"k_mesh": "6×6×6, through Γ", "spin": "It was started with a moment, and the array's moments are all parallel. An edge's level is the two spins' mean.", "outcome": "It gives no free carriers to the host's bands. The Fermi level lies in a partly filled band of the dopant's own making.", "moment_bohr_magnetons": {"cell": 1.0, "in_the_dopant's_sphere": 0.15, "in_its_neighbours'": 0.2}, "undoped_gap_eV": 1.99, "gap_change_eV": 0.124, "conduction_edge": {"shift_eV": 0.007, "weight_kept_percent": 97, "on_the_dopant_percent": 1.4, "split_in_the_minority_spin_between": [{"shift_eV": -0.056, "weight_percent": 31}, {"shift_eV": 0.047, "weight_percent": 66}], "minority_spin_over_majority_eV": 0.014}, "valence_edge": {"shift_eV": -0.116, "weight_kept_percent": 85, "on_the_dopant_percent": 0.5, "split_in_the_majority_spin_between": [{"shift_eV": -0.123, "weight_percent": 85}, {"shift_eV": 1.254, "weight_percent": 12}], "minority_spin_over_majority_eV": 0.013}, "valence_band_at_the_level_that_one_hole_for_each_dopant_would_reach": {"slope_over_the_undoped_band's": 0.85, "at_each_pair_of_k_points": [0.86, 0.85, 0.86, 0.85], "with_only_the_seven_nearest_put_down_to_the_array": 0.86, "with_the_array's_own_slowing": 0.74, "weight_kept_percent": 80, "on_the_dopant_percent": 0.5, "on_the_replaced_atom_when_undoped_percent": 1.1}, "scattering_potential_for_holes_eV_ang3": 25.0, "impurity_bands_in_the_gap": [{"spin": "majority", "mean_eV": 0.91, "range_eV": [0.74, 1.37], "filled_percent": 100, "on_the_dopant_percent": 20, "on_its_neighbours_percent": 31, "can_hold_electrons": 1}, {"spin": "majority", "mean_eV": 1.23, "range_eV": [1.1, 1.37], "filled_percent": 100, "on_the_dopant_percent": 19, "on_its_neighbours_percent": 28, "can_hold_electrons": 2}, {"spin": "minority", "mean_eV": 1.24, "range_eV": [1.08, 1.71], "filled_percent": 96, "on_the_dopant_percent": 20, "on_its_neighbours_percent": 33, "can_hold_electrons": 1}, {"spin": "minority", "mean_eV": 1.56, "range_eV": [1.42, 1.71], "filled_percent": 52, "on_the_dopant_percent": 20, "on_its_neighbours_percent": 30, "can_hold_electrons": 2}], "energies_looked_at_eV": [-1.2, 5.6]}, "LAK, a meta-GGA made for gaps and bonding": {"k_mesh": "6×6×6, through Γ", "spin": "It was started with a moment, and the array's moments are all parallel. An edge's level is the two spins' mean.", "outcome": "It gives no free carriers to the host's bands. The Fermi level lies in a partly filled band of the dopant's own making.", "moment_bohr_magnetons": {"cell": 1.0, "in_the_dopant's_sphere": 0.15, "in_its_neighbours'": 0.2}, "undoped_gap_eV": 2.134, "gap_change_eV": 0.106, "conduction_edge": {"shift_eV": -0.007, "weight_kept_percent": 98, "on_the_dopant_percent": 1.4, "split_in_the_minority_spin_between": [{"shift_eV": -0.09, "weight_percent": 31}, {"shift_eV": 0.041, "weight_percent": 66}], "minority_spin_over_majority_eV": 0.011}, "valence_edge": {"shift_eV": -0.112, "weight_kept_percent": 85, "on_the_dopant_percent": 0.5, "split_in_the_majority_spin_between": [{"shift_eV": -0.118, "weight_percent": 85}, {"shift_eV": 1.214, "weight_percent": 11}], "minority_spin_over_majority_eV": 0.011}, "valence_band_at_the_level_that_one_hole_for_each_dopant_would_reach": {"slope_over_the_undoped_band's": 0.86, "at_each_pair_of_k_points": [0.86, 0.86, 0.86, 0.85], "with_only_the_seven_nearest_put_down_to_the_array": 0.87, "with_the_array's_own_slowing": 0.75, "weight_kept_percent": 80, "on_the_dopant_percent": 0.5, "on_the_replaced_atom_when_undoped_percent": 1.1}, "scattering_potential_for_holes_eV_ang3": 24.0, "impurity_bands_in_the_gap": [{"spin": "majority", "mean_eV": 0.9, "range_eV": [0.74, 1.33], "filled_percent": 100, "on_the_dopant_percent": 21, "on_its_neighbours_percent": 32, "can_hold_electrons": 1}, {"spin": "majority", "mean_eV": 1.2, "range_eV": [1.08, 1.33], "filled_percent": 100, "on_the_dopant_percent": 20, "on_its_neighbours_percent": 29, "can_hold_electrons": 2}, {"spin": "minority", "mean_eV": 1.22, "range_eV": [1.07, 1.65], "filled_percent": 96, "on_the_dopant_percent": 21, "on_its_neighbours_percent": 33, "can_hold_electrons": 1}, {"spin": "minority", "mean_eV": 1.51, "range_eV": [1.39, 1.65], "filled_percent": 52, "on_the_dopant_percent": 20, "on_its_neighbours_percent": 31, "can_hold_electrons": 2}], "energies_looked_at_eV": [-1.2, 5.7]}, "no_result": {"HSE06": "It wasn't run in this cell."}, "agreement": "The methods agree on the number of free carriers. At the undoped lattice the gap widens in r²SCAN, TASK and LAK."}, "run_times": ["PBEsol relaxation of a doped cell in VASP, 6 runs (64 atoms): 155 to 382 s each on 8 vCPUs (AMD EPYC, Intel Xeon).", "r²SCAN relaxation of a doped cell in VASP (64 atoms): 971 s on 16 vCPUs (AMD EPYC).", "r²SCAN relaxation of a doped cell in VASP, 3 runs (64 to 128 atoms): 845 to 2,382 s each on 32 vCPUs (AMD EPYC).", "r²SCAN stress of the doped cell in VASP (128 atoms): 3,384 s on 32 vCPUs (Intel Xeon).", "r²SCAN stress of the undoped cell in VASP (128 atoms): 2,043 s on 32 vCPUs (AMD EPYC).", "r²SCAN bands of the doped cell in VASP (128 atoms): 2,853 s on 32 vCPUs (AMD EPYC).", "r²SCAN bands of the undoped cell in VASP (128 atoms): 2,183 s on 32 vCPUs (AMD EPYC).", "TASK bands of the doped cell in VASP (128 atoms): 4,780 s on 32 vCPUs (AMD EPYC).", "TASK bands of the undoped cell in VASP (128 atoms): 1,496 s on 32 vCPUs (Intel Xeon).", "LAK bands of the doped cell in VASP (128 atoms): 3,485 s on 32 vCPUs (AMD EPYC).", "LAK bands of the undoped cell in VASP (128 atoms): 1,936 s on 32 vCPUs (AMD EPYC)."]}